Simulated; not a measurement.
{"formula": "RbP2IO8", "space_group": "C2/m", "property": "electric field gradients and quadrupole couplings", "method": {"name": "r²SCAN", "program": "dft", "known_error": "In our tests on 74 crystals, 83 quadrupole couplings of various elements lay typically 10% from the measured ones, and within 25% four times in five, though small ones can be far off."}, "notes": ["The gradients are for atoms at rest. Vzz is the tensor's principal value of largest size. A coupling is the size of eQVzz/h, for the isotope's tabulated quadrupole moment Q (Stone, IAEA, INDC(NDS)-0833, 2021). A site's number counts its element's sites in the structure's order.", "Spin–orbit coupling is left out, which can move the gradients at and beside I. In our tests it moved some heavy elements' by next to nothing, and Bi's in Bi₂Se₃ by over half.", "The remaining notes are on the crystal's structure and ground state.", "The gap in r²SCAN is typically 20 to 30% too narrow, by our tests.", "With spin–orbit coupling a gap in r²SCAN is usually too narrow, so it needn't be nearer the real one than the gap without."], "values": {"sites": {"Rb": {"Vzz_1e21_V_per_m2": -4.18, "asymmetry": 0.22, "isotope": "87Rb", "quadrupole_coupling_size_MHz": 13.5, "highest_NQR_line_MHz": 6.8}, "P": {"Vzz_1e21_V_per_m2": -5.47, "asymmetry": 0.11}, "I": {"Vzz_1e21_V_per_m2": -14.6, "asymmetry": 0.13, "Vzz_axis": "along b", "isotope": "127I", "quadrupole_coupling_size_MHz": 242, "highest_NQR_line_MHz": 72.4}, "O1": {"Vzz_1e21_V_per_m2": 12.5, "asymmetry": 0.45, "isotope": "17O", "quadrupole_coupling_size_MHz": 7.73, "highest_NQR_line_MHz": 2.24}, "O2": {"Vzz_1e21_V_per_m2": 7.37, "asymmetry": 0.15, "isotope": "17O", "quadrupole_coupling_size_MHz": 4.56, "highest_NQR_line_MHz": 1.36}, "O3": {"Vzz_1e21_V_per_m2": 11.9, "asymmetry": 0.48, "isotope": "17O", "quadrupole_coupling_size_MHz": 7.39, "highest_NQR_line_MHz": 2.13}}}, "structure": {"cell": {"a": 8.272, "b": 5.333, "c": 8.547, "beta": 95.64}, "sites": [["Rb", "2a", 0, 0, 0], ["P", "4i", 0.3742, 0, 0.6992], ["I", "2c", 0, 0, 0.5], ["O", "4i", 0.2488, 0, 0.5492], ["O", "4i", 0.3094, 0, 0.854], ["O", "8j", 0.0152, 0.2639, 0.3201]], "relaxed_in": "r²SCAN", "starting_structure": "a calculated one from the Alexandria database"}, "ground_state": {"method": "r²SCAN", "program": "dft", "energy_above_hull_meV_per_atom": 32, "magnetic_order": "none"}, "notes_on_the_results": {"notes": ["By Löwdin's projections, I's p orbital along the axis of Vzz holds 0.89 electrons, and the two across it 0.81 each on average. These counts move charge from anions to cations, so they compare only between sites with like neighbours, and to about 0.03 electron. In our tests an imbalance of under 0.2 electron followed the gradient poorly."]}, "run_times": {"this_property": ["r²SCAN single point with electric field gradients (12 atoms, 243 k-points): 12 s on 4 vCPUs (AMD EPYC).", "r²SCAN single point (12 atoms, 243 k-points): 35 s on 4 vCPUs (Intel Xeon).", "Together these used 3.1 vCPU-minutes."]}}